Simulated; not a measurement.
{"series": "Core levels after adsorption of O on amorphous HfO₂", "what_changes": "how the surface is ended", "about": "These values are gathered from the members' own records, and the series may have further members that aren't given here. A pair of members is compared in the methods that have both. The methods disagree on it if two put it in opposite orders, each by more than any stated margin, and it's otherwise too close to tell if one is within that margin. Signs are counted likewise. A percentage is null where the mean size is within the margin. Agreement between methods doesn't show that they're right.", "quantities": [{"quantity": "O 1s binding energy from the clean face's vacuum level, in eV", "methods_and_checks": ["Plane-wave PAW DFT in VASP 6.6.1, as the difference of total energies with and without a core hole, corrected on a surface for the hole's periodic images. Each functional takes the same structure, which r²SCAN+rVV10 in our DFT code relaxed, mostly from a learned potential's proposal. Each element's binding energies are tied to one measured line, so the functionals' agreement on their size shows little, and it's their changes between members that test them. The runs have a frozen core, and on our test molecules r²SCAN's 2p shifts of Al, Si, P and S were on average 6 to 7% larger than all-electron PySCF's, by up to 0.6 eV, and some metals' were off by as large a share or more. A small shift whose initial- and final-state parts nearly cancel can be off by a larger one. A member with unlike atoms of an element gives the sort that its note names. Unless the quantity names an element, that atom can be of another element from one member to the next, as the one that binds comes first. Outside metals each face has its own zero, its vacuum level, so a change of binding energy between faces includes that of their potentials, and spectra wouldn't show it as it stands. Members can differ in their site and coverage, and their own records have the known errors."], "members": [{"member": "amorphous HfO₂ with 6.7 F per nm²", "note": "1s of O, bonded to O and 2 Hf of the surface; its own record has a doubt; its sort is unchecked against measurements. Its energy was slow to settle, probably as electrons drifted into a level that the hole pulls down, so every functional's value may include some or all of that transfer.", "r²SCAN": 537.73, "HSE06": 537.8, "PBEsol": 537.85}, {"member": "amorphous HfO₂ with 6.7 OH per nm²", "note": "1s of O, bonded to O and 2 Hf of the surface; its own record has a doubt; its sort is unchecked against measurements. Its energy was slow to settle, probably as electrons drifted into a level that the hole pulls down, so every functional's value may include some or all of that transfer.", "r²SCAN": 536.44, "HSE06": 536.53, "PBEsol": 536.54}], "agreement": {"margin": 0.1, "all methods": {"on_each_member's_sign": {"agree": 2, "disagree": 0}, "on_each_pair's_order": {"agree": 1, "disagree": 0}}, "HSE06 against r²SCAN": {"on_each_member's_sign": {"agree": 2, "disagree": 0}, "on_each_pair's_order": {"agree": 1, "disagree": 0}, "mean_difference": 0.08, "mean_absolute_difference_as_percent_of_the_mean_size": 0.0, "mean_absolute_difference_in_changes_between_members_as_percent_of_their_mean_size": 1.6}, "PBEsol against r²SCAN": {"on_each_member's_sign": {"agree": 2, "disagree": 0}, "on_each_pair's_order": {"agree": 1, "disagree": 0}, "mean_difference": 0.11, "mean_absolute_difference_as_percent_of_the_mean_size": 0.0, "mean_absolute_difference_in_changes_between_members_as_percent_of_their_mean_size": 1.6}}}, {"quantity": "shift from the substrate's own line, of a surface atom that the species has changed, in eV", "methods_and_checks": ["Plane-wave PAW DFT in VASP 6.6.1, as the difference of total energies with and without a core hole, corrected on a surface for the hole's periodic images. Each functional takes the same structure, which r²SCAN+rVV10 in our DFT code relaxed, mostly from a learned potential's proposal. Each element's binding energies are tied to one measured line, so the functionals' agreement on their size shows little, and it's their changes between members that test them. The runs have a frozen core, and on our test molecules r²SCAN's 2p shifts of Al, Si, P and S were on average 6 to 7% larger than all-electron PySCF's, by up to 0.6 eV, and some metals' were off by as large a share or more. A small shift whose initial- and final-state parts nearly cancel can be off by a larger one. A member with unlike atoms of an element gives the sort that its note names. Unless the quantity names an element, that atom can be of another element from one member to the next, as the one that binds comes first. Outside metals each face has its own zero, its vacuum level, so a change of binding energy between faces includes that of their potentials, and spectra wouldn't show it as it stands. Members can differ in their site and coverage, and their own records have the known errors."], "members": [{"member": "amorphous HfO₂ with 6.7 F per nm²", "note": "4f7/2 of surface Hf bonded to 5 O and F, and to O of the species; its sort is unchecked against measurements", "r²SCAN": 0.48, "HSE06": 0.51, "PBEsol": 0.45}, {"member": "amorphous HfO₂ with 6.7 OH per nm²", "note": "4f7/2 of surface Hf bonded to 6 O, and to O of the species; its sort is unchecked against measurements", "r²SCAN": 0.23, "HSE06": 0.27, "PBEsol": 0.2}], "agreement": {"margin": 0.1, "all methods": {"on_each_member's_sign": {"agree": 2, "disagree": 0}, "on_each_pair's_order": {"agree": 1, "disagree": 0}}, "HSE06 against r²SCAN": {"on_each_member's_sign": {"agree": 2, "disagree": 0}, "on_each_pair's_order": {"agree": 1, "disagree": 0}, "mean_difference": 0.035, "mean_absolute_difference_as_percent_of_the_mean_size": 9.9, "mean_absolute_difference_in_changes_between_members_as_percent_of_their_mean_size": 4.0}, "PBEsol against r²SCAN": {"on_each_member's_sign": {"agree": 2, "disagree": 0}, "on_each_pair's_order": {"agree": 1, "disagree": 0}, "mean_difference": -0.03, "mean_absolute_difference_as_percent_of_the_mean_size": 8.5, "mean_absolute_difference_in_changes_between_members_as_percent_of_their_mean_size": 0.0}}}]}